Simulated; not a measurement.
{"material": "amorphous SiO₂/largely crystalline HfO₂ with an oxide layer of 50% P and 50% U", "family": "dipole layers between amorphous silica and largely crystalline hafnia", "design": {"dopant": "U", "codopant": "P", "share": 50}, "added_cations_1e14_per_cm2": {"P": 3.63, "U": 3.63}, "method": "Learned potentials made this structure. NEP89 quenched the two films, and PET-MAD relaxed them, and then, with every mass set to 25 u, melted the middle of the stack at 5000 K, held it at 3200 K for 4.5 ps, cooled it to 1400 K in 9 ps and then to 100 K, and relaxed it. r²SCAN at 500 eV (PAW, Γ point, dipole correction) then relaxed it for up to 12 steps, towards 0.12 eV/Å. Atoms tagged 0 stayed where the potentials put them, and those tagged 2 moved as one body. The undoped stacks' and crystalline oxides' values were calculated beforehand in the DFT code, with the same PAW files. A threshold shift is the vacuum step of a blank, which is the same stack with a layer of HfO₂, less this stack's. In trials with P alone, no chain of bonds joined the silica to the hafnia in 3 of 16 cells. The shift of such a cell is that of two separate faces with the oxide between them, and not of a bonded gate stack.", "check_against_measurements": "This method missed its check: for six elements, differences between mean shifts were 0.32 V off, where 0.25 was allowed and predicting no change gives 0.44. That supports a large change's direction, and not its size. The other quantities are unchecked. No measured shift was compared for P. No measured shift was compared for U.", "limits": "There is no silicon channel, gate metal or fixed charge, and the layer was put at the interface by hand. The potentials have no explicit long-range electrostatics. PET-MAD's energies favour large dipoles more than r²SCAN's do, so it probably exaggerates differences between layers. The slab's free faces can set its gap. The melt's height is fixed by an assumed volume for each oxide, which the added thickness mostly repeats.", "note": "This is one small glass. Its step scatters from glass to glass by 0.6 to 1.2 V, depending on the layer, so only the mean of many is a prediction. A state's shares are as the DFT code divides it among the atoms, and another division would give other shares.", "zero_of_the_shifts": "The blank only adds HfO₂ to HfO₂, which should shift nothing, yet its vacuum step lies 0.26 ± 0.05 V from that of the stack with no layer, for an unknown cause. So the zero of these shifts is unsure by about that much, and those from the blank were mostly more negative than the measured ones.", "threshold_shift_of_all_cells_V": {"mean": -0.467, "standard_error": 0.073, "cells": 119, "mean_from_the_stack_with_no_layer": -0.19}, "r2SCAN": {"vacuum_step_hafnia_less_silica_eV": -0.459, "slab_gap_eV": 1.033, "highest_filled_state_shares": {"O": 0.93, "Si": 0.0, "Hf": 0.06, "P": 0.0, "U": 0.0}, "lowest_empty_state_shares": {"O": 0.13, "Si": 0.0, "Hf": 0.0, "P": 0.0, "U": 0.87}, "threshold_shift_V": -0.275, "largest_force_left_eV_per_angstrom": 0.038, "dopants": {"P": {"effective_coordination_number": 3.97, "oxygen_bond_angstrom": 1.533, "share_of_its_oxygens_on_Si": 0.25, "share_of_its_oxygens_on_Hf": 0.44}, "U": {"effective_coordination_number": 4.4, "oxygen_bond_angstrom": 2.007, "share_of_its_oxygens_on_Si": 0.3, "share_of_its_oxygens_on_Hf": 0.2}}, "Si_O_Si_bridges": 43, "oxygens_on_one_Si": 10, "O_O_bonds": 0}, "structure_from_the_learned_potentials": {"cell_angstrom": [10.5, 10.5, 31.0], "elements": "O O Si O O O O O O O Si O O O Si Si O O Si Si O O Si Si O O Si O Si Si O Si Si Si Si Si O Si Si O Si O Si O O O O O Si O O O O O O Si O O O O O O O Si O O Si O O O O O O Hf Hf Hf O O O Hf O O O O O Hf O O O Hf Hf Hf O O O Hf O O O O O Hf O O O O O O O Hf O O O O Hf O Hf O O Hf Hf O O O Hf O O O O O Hf O Hf Hf Hf Hf O Hf O O O Hf O Hf O O O O O P O O U O O O O P O O O P U P O U O U O O O O O O", "tags": "101000101101001011110110100000111000111111111010111100001000001000010111221122212111221111121222212112122121221211111212211122222221111211122221111111111111111111111111111111", "positions_angstrom": [[8.508, 8.749, 10.259], [10.096, 2.97, 6.324], [1.043, 9.802, 11.422], [10.276, 7.886, 8.447], [8.275, 9.634, 7.804], [0.673, 5.413, 7.566], [8.546, 5.206, 10.46], [6.567, 9.819, 5.659], [1.197, 6.361, 10.05], [1.019, 0.812, 11.985], [7.968, 6.648, 6.673], [6.093, 5.718, 13.133], [10.433, 0.871, 7.868], [6.603, 4.826, 8.665], [6.216, 6.986, 12.199], [10.237, 1.318, 6.314], [4.241, 3.748, 13.843], [10.365, 1.061, 14.386], [7.324, 2.924, 12.023], [1.656, 4.97, 10.746], [8.426, 7.992, 5.817], [3.485, 2.606, 11.473], [8.135, 3.75, 15.02], [3.906, 7.888, 8.223], [4.844, 7.872, 12.258], [9.047, 0.356, 5.689], [1.273, 0.52, 8.699], [5.052, 3.951, 6.843], [8.095, 9.594, 6.191], [8.754, 8.41, 8.756], [6.417, 3.95, 11.167], [4.072, 8.891, 11.281], [3.127, 2.738, 9.898], [2.573, 0.771, 6.16], [4.541, 2.48, 7.294], [5.128, 10.182, 6.324], [2.512, 9.128, 11.71], [1.269, 1.229, 13.532], [8.568, 8.924, 11.837], [3.561, 6.323, 14.596], [6.94, 5.15, 10.196], [7.633, 7.791, 12.506], [3.075, 3.523, 12.789], [2.609, 4.252, 9.64], [2.466, 4.927, 12.153], [2.347, 10.496, 7.595], [7.891, 3.26, 13.487], [4.578, 6.407, 8.074], [9.435, 3.847, 10.319], [0.346, 4.056, 11.042], [6.28, 6.54, 10.637], [8.62, 2.636, 11.058], [7.896, 7.128, 8.242], [5.435, 1.147, 7.006], [3.135, 2.264, 6.498], [9.962, 4.317, 7.286], [7.677, 10.302, 12.032], [4.354, 2.448, 8.901], [2.32, 7.533, 7.984], [6.473, 6.124, 6.316], [8.878, 5.3, 6.563], [1.109, 0.936, 5.479], [4.094, 8.492, 9.722], [0.96, 6.769, 8.459], [9.624, 3.639, 8.733], [4.681, 8.892, 7.209], [5.628, 5.337, 7.466], [1.902, 1.765, 9.486], [3.78, 10.468, 5.4], [10.194, 9.084, 12.161], [1.907, 2.684, 13.583], [0.871, 9.907, 9.818], [5.73, 5.767, 23.589], [6.984, 2.265, 25.171], [8.951, 4.106, 19.988], [5.887, 2.208, 21.427], [8.453, 5.769, 23.776], [5.73, 2.266, 23.589], [5.692, 0.516, 25.546], [2.997, 5.467, 18.264], [5.691, 7.522, 25.545], [1.742, 0.373, 21.556], [10.202, 2.33, 19.969], [5.169, 2.534, 19.551], [0.438, 4.018, 25.537], [9.569, 7.518, 24.064], [4.591, 9.14, 19.83], [1.699, 7.624, 21.464], [9.916, 4.064, 21.862], [3.176, 0.087, 20.198], [8.737, 0.822, 20.286], [6.986, 9.264, 25.171], [6.942, 0.257, 21.053], [3.205, 2.268, 23.785], [5.733, 9.263, 23.587], [9.567, 4.018, 24.063], [0.438, 0.517, 25.538], [4.599, 6.105, 19.644], [8.454, 9.267, 23.777], [5.022, 4.003, 21.9], [0.326, 7.755, 18.119], [4.317, 7.52, 24.075], [1.627, 9.438, 19.427], [8.134, 7.516, 25.594], [2.879, 4.018, 25.597], [4.556, 7.515, 22.028], [5.691, 4.02, 25.546], [1.961, 4.06, 22.006], [8.132, 4.018, 25.589], [1.729, 9.266, 25.171], [7.401, 5.403, 20.443], [0.437, 7.517, 25.538], [0.363, 7.837, 15.306], [9.75, 0.562, 21.987], [5.647, 5.867, 21.376], [7.7, 2.658, 20.841], [0.999, 2.451, 21.552], [0.48, 5.762, 23.581], [9.677, 7.584, 21.981], [1.731, 5.765, 25.169], [6.986, 5.768, 25.17], [9.154, 4.541, 17.996], [4.51, 0.519, 21.812], [1.626, 9.575, 16.952], [9.568, 0.518, 24.065], [3.202, 9.27, 23.785], [2.878, 0.518, 25.6], [3.203, 5.769, 23.783], [0.477, 2.266, 23.583], [8.134, 0.516, 25.592], [4.318, 0.518, 24.076], [9.352, 9.327, 20.052], [8.478, 7.388, 20.239], [0.476, 9.159, 21.455], [5.752, 9.153, 21.525], [4.319, 4.02, 24.074], [6.307, 7.328, 15.031], [5.134, 7.683, 18.396], [9.902, 5.959, 20.01], [0.479, 9.263, 23.583], [8.45, 2.267, 23.777], [1.731, 2.267, 25.169], [2.877, 7.518, 25.598], [0.947, 5.763, 21.452], [7.016, 7.842, 18.847], [7.02, 7.637, 21.576], [5.104, 10.225, 11.428], [5.324, 8.981, 16.796], [8.547, 9.281, 14.671], [6.209, 0.179, 12.448], [3.48, 3.486, 17.94], [3.705, 0.936, 18.352], [0.214, 9.691, 15.21], [1.976, 10.428, 14.233], [2.835, 7.666, 18.103], [4.721, 6.089, 17.081], [7.07, 0.522, 16.403], [1.591, 8.585, 18.111], [9.515, 0.256, 16.774], [9.329, 4.788, 15.132], [8.159, 1.581, 18.366], [3.781, 2.365, 18.908], [10.01, 6.01, 16.824], [8.338, 1.235, 16.909], [5.91, 10.205, 13.826], [6.885, 9.023, 15.664], [6.252, 1.697, 12.237], [5.056, 5.428, 14.996], [2.756, 2.22, 20.099], [8.528, 7.109, 16.653], [8.518, 2.47, 15.999], [6.688, 4.344, 15.539], [1.331, 5.353, 16.951], [1.887, 5.254, 19.749]]}, "structure_after_r2SCAN": {"cell_angstrom": [10.5, 10.5, 31.0], "elements": "O O Si O O O O O O O Si O O O Si Si O O Si Si O O Si Si O O Si O Si Si O Si Si Si Si Si O Si Si O Si O Si O O O O O Si O O O O O O Si O O O O O O O Si O O Si O O O O O O Hf Hf Hf O O O Hf O O O O O Hf O O O Hf Hf Hf O O O Hf O O O O O Hf O O O O O O O Hf O O O O Hf O Hf O O Hf Hf O O O Hf O O O O O Hf O Hf Hf Hf Hf O Hf O O O Hf O Hf O O O O O P O O U O O O O P O O O P U P O U O U O O O O O O", "tags": "101000101101001011110110100000111000111111111010111100001000001000010111221122212111221111121222212112122121221211111212211122222221111211122221111111111111111111111111111111", "positions_angstrom": [[8.518, 8.776, 10.256], [10.096, 2.97, 6.324], [1.017, 9.92, 11.428], [10.276, 7.886, 8.447], [8.275, 9.634, 7.804], [0.673, 5.413, 7.566], [8.542, 5.27, 10.418], [6.567, 9.819, 5.659], [1.171, 6.388, 10.042], [0.963, 0.963, 11.903], [7.968, 6.648, 6.673], [5.996, 5.923, 13.222], [10.433, 0.871, 7.868], [6.603, 4.826, 8.665], [6.202, 7.117, 12.206], [10.237, 1.318, 6.314], [4.15, 3.996, 13.89], [10.178, 1.358, 14.222], [7.27, 3.106, 12.086], [1.634, 4.998, 10.715], [8.426, 7.992, 5.817], [3.491, 2.716, 11.488], [7.918, 4.162, 15.054], [3.906, 7.888, 8.223], [4.861, 8.044, 12.207], [9.047, 0.356, 5.689], [1.273, 0.52, 8.699], [5.052, 3.951, 6.843], [8.095, 9.594, 6.191], [8.754, 8.41, 8.756], [6.363, 4.091, 11.188], [4.057, 9.037, 11.242], [3.128, 2.765, 9.901], [2.573, 0.771, 6.16], [4.541, 2.48, 7.294], [5.128, 10.182, 6.324], [2.512, 9.294, 11.709], [1.137, 1.436, 13.441], [8.536, 9.022, 11.825], [3.413, 6.604, 14.454], [6.929, 5.242, 10.185], [7.64, 7.881, 12.519], [3.057, 3.67, 12.784], [2.574, 4.261, 9.608], [2.449, 5.043, 12.106], [2.347, 10.496, 7.595], [7.742, 3.596, 13.534], [4.578, 6.407, 8.074], [9.409, 3.897, 10.318], [0.33, 4.083, 11.028], [6.301, 6.64, 10.648], [8.57, 2.758, 11.14], [7.896, 7.128, 8.242], [5.435, 1.147, 7.006], [3.135, 2.264, 6.498], [9.962, 4.317, 7.286], [7.605, 10.385, 11.963], [4.354, 2.448, 8.901], [2.32, 7.533, 7.984], [6.473, 6.124, 6.316], [8.878, 5.3, 6.563], [1.109, 0.936, 5.479], [4.063, 8.553, 9.704], [0.96, 6.769, 8.459], [9.624, 3.639, 8.733], [4.681, 8.892, 7.209], [5.628, 5.337, 7.466], [1.932, 1.752, 9.49], [3.78, 10.468, 5.4], [10.151, 9.24, 12.187], [1.855, 2.844, 13.537], [0.845, 9.926, 9.821], [5.226, 6.499, 23.582], [6.481, 2.997, 25.163], [8.45, 4.811, 20.019], [5.386, 2.914, 21.434], [7.949, 6.501, 23.768], [5.227, 2.997, 23.581], [5.189, 1.248, 25.538], [2.634, 6.123, 18.279], [5.187, 8.254, 25.538], [1.255, 1.071, 21.505], [9.689, 3.034, 19.984], [4.657, 3.128, 19.551], [-0.066, 4.749, 25.53], [9.065, 8.249, 24.056], [4.161, 9.855, 19.771], [1.208, 8.344, 21.486], [9.399, 4.812, 21.849], [2.702, 0.782, 20.171], [8.239, 1.515, 20.294], [6.483, 9.996, 25.163], [6.464, 0.982, 21.113], [2.701, 3.0, 23.778], [5.229, 9.994, 23.58], [9.064, 4.749, 24.055], [-0.065, 1.248, 25.53], [4.227, 6.813, 19.597], [7.951, 9.998, 23.77], [4.56, 4.731, 21.862], [-0.066, 8.398, 18.054], [3.813, 8.252, 24.068], [1.217, 10.08, 19.378], [7.63, 8.247, 25.586], [2.376, 4.749, 25.59], [4.073, 8.239, 22.004], [5.188, 4.751, 25.538], [1.438, 4.767, 21.945], [7.628, 4.749, 25.582], [1.226, 9.998, 25.163], [6.942, 6.154, 20.421], [-0.066, 8.249, 25.53], [0.096, 8.193, 15.339], [9.274, 1.284, 21.979], [5.19, 6.605, 21.386], [7.17, 3.364, 20.745], [0.493, 3.136, 21.548], [-0.023, 6.493, 23.574], [9.178, 8.26, 21.941], [1.227, 6.497, 25.162], [6.482, 6.499, 25.163], [8.743, 5.029, 17.993], [3.997, 1.231, 21.795], [1.294, 10.156, 16.894], [9.064, 1.25, 24.057], [2.699, 10.002, 23.777], [2.375, 1.25, 25.592], [2.7, 6.501, 23.776], [-0.026, 2.997, 23.576], [7.63, 1.248, 25.585], [3.815, 1.25, 24.069], [8.905, 10.035, 20.036], [8.023, 8.106, 20.173], [-0.014, 9.865, 21.464], [5.25, 9.888, 21.53], [3.815, 4.752, 24.066], [6.068, 7.694, 15.017], [4.717, 8.381, 18.368], [9.44, 6.665, 19.891], [-0.024, 9.994, 23.575], [7.947, 2.998, 23.769], [1.228, 2.999, 25.162], [2.373, 8.249, 25.591], [0.445, 6.487, 21.434], [6.617, 8.597, 18.684], [6.526, 8.396, 21.465], [5.061, 10.401, 11.357], [4.965, 9.454, 16.606], [8.351, 9.549, 14.689], [6.164, 0.309, 12.401], [3.07, 4.148, 17.898], [3.177, 1.6, 18.292], [-0.055, 10.042, 15.186], [1.743, 10.612, 14.197], [2.456, 8.299, 18.07], [4.358, 6.679, 17.02], [6.819, 0.94, 16.244], [1.206, 9.204, 18.095], [9.242, 0.642, 16.714], [9.036, 5.285, 15.185], [7.805, 1.942, 18.284], [3.285, 3.013, 18.868], [9.664, 6.49, 16.915], [8.069, 1.625, 16.837], [5.813, 10.316, 13.761], [6.659, 9.355, 15.715], [6.255, 1.833, 12.3], [4.85, 5.748, 15.05], [2.231, 2.912, 20.027], [8.158, 7.579, 16.741], [8.362, 2.877, 15.993], [6.463, 4.668, 15.642], [0.996, 5.9, 16.955], [1.491, 6.066, 19.744]]}, "run_times": ["melt and quench of 2 cells with the learned potential PET-MAD, 64 runs (174 atoms): 2,369 to 5,615 s each on 4 vCPUs (AMD EPYC, Intel Xeon).", "r²SCAN relaxation, 128 runs (174 atoms): 483 to 8,116 s each on 16 vCPUs (AMD EPYC, Intel Xeon).", "HSE06 single point, 4 runs (174 atoms): 619 to 844 s each on 16 vCPUs (AMD EPYC)."]}